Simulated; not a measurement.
{"formula": "TiV4Mo", "space_group": "P2_1/m", "property": "magnetic ground state among collinear orders", "method": {"name": "r²SCAN", "program": "dft", "known_error": "On metals of V to Ni other than oxides and halides in our tests, it told rightly whether a magnet has a net moment or is an antiferromagnet in 82 of 96, made strong magnets' net moments 14% too large on average, and gave moments to 13 of 22 that have no magnetic order. Its competing phases and elements may have used any of our builds. Put on one zero, their energies agreed within 0.13 meV per atom in nine of ten, but about one magnetic run in fifty ended in another state."}, "notes": ["The moments are spins alone, and a site's is that within a sphere whose radius is about 0.4 of its atom's shortest bond.", "A label such as V1 counts that element's sites, in the structure's order.", "Plain r²SCAN's moments in the antiferromagnetic metals that we tested were about right where the measured ones are large, but 1 to 2 μB too high where those are about 2 μB or less. Plain r²SCAN also gives moments, small or large, to many metals that have no magnetic order.", "r²SCAN's large moments on V made several metals' volumes over 5% too large in our tests."], "caution": "Some of these results are doubtful; see the notes after them.", "structure": {"cell": {"a": 5.407, "b": 4.328, "c": 7.957, "beta": 109.5}, "sites": [["Ti", "2e", 0.1267, 0.25, 0.2546], ["V", "2e", 0.1165, 0.25, 0.918], ["V", "2e", 0.1345, 0.25, 0.5915], ["V", "2e", 0.6289, 0.25, 0.5743], ["V", "2e", 0.6186, 0.25, 0.917], ["Mo", "2e", 0.6237, 0.25, 0.2472]], "relaxed_in": "r²SCAN", "starting_structure": "a calculated one from the Alexandria database"}, "values": {"magnetic_order": "antiferromagnetic", "kind_of_order_is_decided_in_this_method": true, "net_moment_μB_per_formula_unit": 0.0, "site_moments_μB": {"V1": [1.65, -1.65], "V2": [1.1, -1.1], "V3": [1.33, -1.33], "V4": [0.77, -0.77]}, "list_of_orders": [{"order": "the ground state's order (spins opposed in all of the V3–V3 pairs at 2.56 Å, all of the V1–V2 pairs at 2.61 Å, none of the V2–V3 pairs at 2.69 Å and all of the V2–V2 pairs at 2.70 Å)", "energy_meV_per_magnetic_atom": -45}, {"order": "spins opposed in none of the V3–V3 pairs at 2.56 Å, all of the V1–V2 pairs at 2.61 Å, none of the V2–V3 pairs at 2.69 Å and none of the V2–V2 pairs at 2.70 Å (0.2 to 1.6 μB on V)", "energy_meV_per_magnetic_atom": -13.3}, {"order": "spins opposed in none of the V3–V3 pairs at 2.56 Å, all of the V1–V2 pairs at 2.61 Å, half of the V2–V3 pairs at 2.69 Å and all of the V2–V2 pairs at 2.70 Å (0.5 to 1.5 μB on only 3/4 of the V)", "energy_meV_per_magnetic_atom": -13.2}, {"order": "parallel spins (0.4 to 1.3 μB on only 3/4 of the V)", "energy_meV_per_magnetic_atom": 0}]}, "ground_state": {"method": "r²SCAN", "program": "dft", "energy_above_hull_meV_per_atom": 14}, "notes_on_the_results": {"notes": ["By their coarse meshes of k-points, the list's energies can be several meV off.", "Spins are opposed in all of the V3–V3 pairs at 2.63 Å and in all of the V1–V2 pairs at 2.63 Å. The spins form alternating (011) layers, 1.2 to 2.5 Å apart.", "This is the lowest state found from 56 collinear starts. The list's distances and energies, per V, are from rougher runs with fewer k-points, on the structure relaxed from parallel spins. With the two compared states relaxed and with the full k-points, this state lies 55 meV per V below parallel spins. The list leaves out further states, from −8.8 up."]}}